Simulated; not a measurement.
{"formula": "RbNiVO4", "space_group": "R-3", "property": "magnetic ground state among collinear orders", "method": {"name": "r²SCAN+U (U = 2.4 eV on Ni and 1 eV on V)", "program": "dft", "known_error": "On oxides and halides with a U in our tests, it told rightly whether a magnet has a net moment or is an antiferromagnet in 158 of 184, missed measured ordered moments by 0.3 μB on average, and gave an order to 10 of 11 that really have none. Its competing phases and elements may have used any of our builds. Put on one zero, their energies agreed within 0.13 meV per atom in nine of ten, but about one magnetic run in fifty ended in another state."}, "notes": ["The moments are spins alone, and a site's is that within a sphere whose radius is about 0.4 of its atom's shortest bond.", "In our tests on oxides of divalent Mn or Ni, the gap in r²SCAN with a U was mostly too narrow, by up to 1.8 eV."], "caution": "Some of these results are doubtful; see the notes after them.", "structure": {"cell": {"a": 5.057, "c": 29.669}, "sites": [["Rb", "6c", 0, 0, 0.2124], ["Ni", "6c", 0, 0, 0.3345], ["V", "6c", 0, 0, 0.0577], ["O", "6c", 0, 0, 0.1146], ["O", "18f", 0.0051, 0.3435, 0.6273]], "relaxed_in": "r²SCAN+U (U = 2.4 eV on Ni and 1 eV on V)", "starting_structure": "a guess, made by putting other elements into another crystal's structure, and relaxing or resizing it with learned potentials"}, "values": {"magnetic_order": "antiferromagnetic", "kind_of_order_is_decided_in_this_method": true, "net_moment_μB_per_formula_unit": 0.0, "site_moments_μB": {"Ni": [1.69, -1.69]}, "list_of_orders": [{"order": "the ground state's order (spins opposed in all of the Ni–Ni pairs at 2.92 Å and all at 9.82 Å)", "energy_meV_per_magnetic_atom": -24}, {"order": "spins opposed in all of the Ni–Ni pairs at 2.92 Å and none at 9.82 Å", "energy_meV_per_magnetic_atom": -24}, {"order": "spins opposed in 2/3 of the Ni–Ni pairs at 2.92 Å and none at 9.82 Å", "energy_meV_per_magnetic_atom": -17.0}, {"order": "spins opposed in 2/3 of the Ni–Ni pairs at 2.92 Å and all at 9.82 Å", "energy_meV_per_magnetic_atom": -17.0}, {"order": "parallel spins", "energy_meV_per_magnetic_atom": 0}]}, "ground_state": {"method": "r²SCAN+U", "program": "dft", "energy_above_hull_meV_per_atom": 0}, "notes_on_the_results": {"notes": ["By their coarse meshes of k-points, the list's energies can be several meV off.", "Spins are opposed in all of the Ni–Ni pairs at 2.92 Å. The spins form alternating (101) layers, 1.4 to 2.9 Å apart.", "This is the lowest state found from nine collinear starts. The list's distances and energies, per Ni, are from rougher runs with fewer k-points, on the structure relaxed from parallel spins. With the full k-points, and relaxed only where that promised a gain, this state lies 24 meV per Ni below parallel spins. Relaxing this order promised next to no gain, so its structure is the one to which the parallel start relaxed. The list leaves out further states, from −8.2 up."]}}